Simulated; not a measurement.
{"formula": "BaCu4S3", "space_group": "Cmcm", "property": "surface energy and band edges", "of": {"face": "(1 0 0)", "termination": "BaCu4S3, with BaCu4S3 at 1.97 Å beneath it as cut"}, "method": {"name": "r²SCAN on a slab", "program": "dft", "known_error": "In our r²SCAN tests on ten faces, ionisation energies were 0.8 eV too low on average and up to 1.7 (MgO and ZnO), and seven faces' affinities 0.4 eV off on average and up to 1.2; the surface energy is untested."}, "notes": ["The slab is bare and stoichiometric. A learned potential (PET-OMat) chose its cut and starting positions, from which r²SCAN relaxed it, with its middle held. A reconstruction may have been missed.", "The remaining notes are on the crystal's structure and ground state.", "r²SCAN puts Cu's and Ag's filled d levels too high, so such a compound's gap is typically 0.6 to 1.1 eV too narrow, and can close."], "structure": {"cell": {"a": 3.93, "b": 14.476, "c": 10.099}, "sites": [["Ba", "4c", 0, 0.2544, 0.25], ["Cu", "8f", 0, 0.092, 0.5218], ["Cu", "8f", 0, 0.5026, 0.1267], ["S", "4c", 0, 0.9422, 0.25], ["S", "8f", 0, 0.3504, 0.5513]], "relaxed_in": "r²SCAN", "starting_structure": "a measured one from the Crystallography Open Database", "slab": {"atoms": 144, "thickness_A": 17.7, "surface_cell": {"a": 10.1, "b": 14.48, "gamma": 90.0}}}, "values": {"surface_energy_J_per_m2": 0.53, "ionisation_energy_eV": 3.89, "electron_affinity_eV": 3.7, "gap_at_face_eV": 0.19, "tensile_surface_stress_averaged_over_directions_N_per_m": -0.2, "outer_atoms_move_out_from_slab_middle_A": {"Ba": 0.12, "Cu": {"least": -0.58, "greatest": -0.37}, "S": {"least": 0.06, "greatest": 0.2}}}, "ground_state": {"method": "r²SCAN", "program": "dft", "energy_above_hull_meV_per_atom": 9, "magnetic_order": "none"}, "notes_on_the_results": {"notes": ["HSE06 wasn't run on this slab, and so gives no band edges, but it gives the crystal a gap of 0.88 eV.", "The cut breaks 10.9 Cu–S (2.26 to 2.48 Å) and 8.2 Ba–S (3.19 to 3.35 Å) bonds per nm², besides 10.9 Cu–Cu (2.62 to 2.79 Å) contacts, for the two new faces together."]}, "run_times": {"this_property": ["The learned potential PET-OMat, first guess at the structure, which DFT may not use (16 atoms): 8 s on 4 vCPUs (Intel Xeon).", "The learned potential PET-OMat, screening and relaxations of candidate slabs, 3 runs (at most 128 atoms): from 87 s (1 face) to 18 min (14 faces) on 16 vCPUs, summing to 22 min.", "r²SCAN relaxation in a fixed cell, 6 runs (cell with vacuum): from 18 s (32 atoms, 18 k-points, 4 steps) to 3.4 min (144 atoms, 6 k-points, 6 steps) on 16 vCPUs, summing to 8.9 min.", "r²SCAN single point, 8 runs: from 19 s (32 atoms, 24 k-points, cell with vacuum) to 4.1 min (128 atoms, 9 k-points, cell with vacuum) on 16 vCPUs, summing to 10 min.", "r²SCAN single point, 3 runs: from 23 s (16 atoms, 135 k-points) to 42 s (32 atoms, 10 k-points, cell with vacuum) on 4 vCPUs (Intel Xeon), summing to 97 s.", "r²SCAN single point with band energies, 3 runs (cell with vacuum): from 78 s (48 atoms, 24 k-points, bands at 21 k-points) to 5.4 min (144 atoms, 6 k-points, bands at 12 k-points) on 16 vCPUs (Intel Xeon), summing to 12 min.", "r²SCAN single point with band energies (16 atoms, 81 k-points, bands at 1 k-point): 17 s on 4 vCPUs (Intel Xeon).", "HSE06 single point with band energies (16 atoms, 81 k-points, bands at 1 k-point): 69 s on 16 vCPUs (Intel Xeon).", "HSE06 single point, 3 runs: from 66 s (16 atoms, 81 k-points) to 7.5 min (80 atoms, 4 k-points, cell with vacuum) on 16 vCPUs, summing to 9.7 min.", "Together these used 17 vCPU-hours.", "These runs were for 3 cuts of its faces together."]}}